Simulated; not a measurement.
{"formula": "CrMn2GeC", "space_group": "I4/mcm", "property": "surface energy and work function", "of": {"face": "(1 0 1)", "terminations": ["half a plane of C, with Mn at 0.87 Å beneath it as cut", "half a plane of C, with Mn at 0.76 Å beneath it as cut"]}, "method": {"name": "r²SCAN on a slab", "program": "dft", "known_error": "In our r²SCAN tests on four faces of Fe and Ni, work functions were 0.25 to 1.0 eV too low, and Fe's mean surface energy matched measurement; other magnets' are untested."}, "notes": ["The surface stress is rough: in our test on one face of a metal, it went from 0.8 to 1.9 N/m with the mesh and the thickness.", "The moments are sizes, for each element's outermost atoms, however deep those lie. Each is within a sphere whose radius is about 0.4 of its atom's shortest bond, so a change in that bond at the face changes the value by that alone.", "The cut leaves half of one plane on each side, and a face that ends in a whole plane can have very different values.", "The slab's two sides differ, so its energy and stress are their means, and any pair of numbers is in the order of the terminations.", "The slab is bare and stoichiometric. A learned potential (PET-OMat) chose its cut and starting positions, from which r²SCAN relaxed it, with its middle held. A reconstruction may have been missed, and no other thickness was tried.", "The remaining notes are on the crystal's structure and ground state.", "r²SCAN puts the magnetic metals Cr, Fe and Co too low in energy beside many of their compounds, so one that has been made can seem unstable, most of all where that element is among its competing phases.", "r²SCAN can give a metal moments that are too large, or that the real one lacks, and can choose the wrong order."], "caution": "Some of these results are doubtful; see the notes after them.", "values": {"mean_surface_energy_J_per_m2": 1.75, "work_function_eV": [4.54, 4.63], "mean_tensile_surface_stress_averaged_over_directions_N_per_m": 0.0, "outer_atoms_move_out_from_slab_middle_A": [{"C": -0.21}, {"C": -0.2}], "moment_within_spheres_of_topmost_atoms_μB": [{"Mn": 3.45, "Cr": {"least": 2.25, "greatest": 2.83}}, {"Mn": {"least": 3.08, "greatest": 3.41}, "Cr": {"least": 2.24, "greatest": 2.77}}], "their_moment_within_spheres_in_the_crystal_μB": [{"Mn": 2.32, "Cr": 2.39}, {"Mn": 2.32, "Cr": 2.39}]}, "structure": {"cell": {"a": 5.322, "c": 8.374}, "sites": [["Cr", "4a", 0, 0, 0.25], ["Mn", "8h", 0.1808, 0.6808, 0], ["Ge", "4b", 0, 0.5, 0.25], ["C", "4c", 0, 0, 0]], "relaxed_in": "r²SCAN", "starting_structure": "a calculated one, made by putting other elements into a structure from the Materials Project or the Crystallography Open Database and relaxing it with the learned potential PET-OMat", "slab": {"atoms": 60, "thickness_A": 13.5, "surface_cell": {"a": 5.32, "b": 9.92, "gamma": 90.0}}}, "ground_state": {"method": "r²SCAN", "program": "dft", "energy_above_hull_meV_per_atom": 60, "magnetic_order": "antiferromagnetic"}, "notes_on_the_results": {"notes": ["The slab was started in the crystal's magnetic order, and no other was tried, but the spins of some Mn atoms near a face turned over.", "The cut breaks 15.2 Cr–Mn (2.83 to 2.90 Å), 11.4 Mn–Mn (2.72 to 2.76 Å), 7.6 Cr–Ge (2.66 Å), 7.6 Mn–C (1.96 Å), 7.6 Mn–Ge (2.48 to 2.51 Å) and 3.8 Cr–C (2.04 to 2.15 Å) bonds per nm², for the two new faces together.", "Another cut of this face gives 1.79 J/m², as the mean of its two sides.", "The remaining notes are on the crystal's structure and ground state.", "In its magnetic order, a distortion shifts atoms by up to 0.07 Å, which is averaged out in the structure that is given."]}, "run_times": {"this_property": ["The learned potential PET-OMat, first guess at the structure, which DFT may not use (20 atoms): 7 s on 4 vCPUs (AMD EPYC).", "The learned potential PET-OMat, screening and relaxations of candidate slabs, 4 runs: from 53 s (at most 96 atoms, 1 face) to 1.9 min (at most 96 atoms, 6 faces) on 16 vCPUs, summing to 5.5 min.", "r²SCAN relaxation in a fixed cell, 4 runs (spin-polarised, cell with vacuum): from 2.4 min (40 atoms, 49 k-points, 7 steps) to 33 min (60 atoms, 28 k-points, 25 steps) on 16 vCPUs (Intel Xeon), summing to 53 min.", "r²SCAN single point, 7 runs (spin-polarised): from 56 s (20 atoms, 968 k-points) to 8.7 min (60 atoms, 66 k-points, cell with vacuum) on 16 vCPUs (Intel Xeon), summing to 30 min.", "Together these used 23 vCPU-hours.", "These runs were for 4 cuts of its faces together."]}}